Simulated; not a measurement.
{"formula": "Ca3Mn2W2O12", "space_group": "P1", "property": "band gap and magnetic moments under pressure", "method": {"name": "r²SCAN+U (U = 1.7 eV on Mn and 3 eV on W), from cells of slightly less and more volume with the shape and atoms relaxed, at 0 K", "program": "dft", "known_error": "In our tests of r²SCAN on nine mostly stiff crystals without moments, the gap's dE/d ln V was on average 1.0 eV from the measured one and its dE/dP 7 meV per GPa, though a soft crystal's error per GPa can be many times that, and those tests say nothing of a magnet's slopes."}, "notes": ["The slopes leave out spin–orbit coupling, which can change them.", "The remaining notes are on the crystal's structure and ground state.", "In our tests on oxides, the gap in r²SCAN with a U missed measured ones by 0.5 eV on average, and was about as often too wide as too narrow.", "r²SCAN+U can choose the wrong magnetic order, or give one to a crystal that really has none."], "caution": "The crystal's structure or ground state is in some doubt; see the notes after the results.", "values": {"gap_slope_with_pressure_meV_per_GPa": -30.0, "gap_slope_with_log_volume_eV": 4.18, "least_direct_gap_slope_with_log_volume_eV": 3.64, "log_moment_slope_with_log_volume": 0.23, "hydrostatic_bulk_modulus_GPa": 139}, "structure": {"cell": {"a": 5.436, "b": 5.552, "c": 7.507, "alpha": 89.34, "beta": 89.68, "gamma": 85.73}, "sites": [["Ca", "1a", 0, 0, 0], ["Ca", "1a", 0.0018, 0.0974, 0.4964], ["Ca", "1a", 0.5217, 0.4954, 0.0015], ["Mn", "1a", 0.0091, 0.5462, 0.2476], ["Mn", "1a", 0.5012, 0.0355, 0.7529], ["W", "1a", 0.0083, 0.549, 0.7375], ["W", "1a", 0.5019, 0.0348, 0.2619], ["O", "1a", 0.0946, 0.5654, 0.0016], ["O", "1a", 0.1717, 0.836, 0.7177], ["O", "1a", 0.2196, 0.8625, 0.2813], ["O", "1a", 0.2858, 0.3212, 0.2893], ["O", "1a", 0.2848, 0.3298, 0.7121], ["O", "1a", 0.4244, 0.0702, 0.9995], ["O", "1a", 0.5845, 0.0178, 0.5021], ["O", "1a", 0.7163, 0.7608, 0.8071], ["O", "1a", 0.7171, 0.76, 0.1983], ["O", "1a", 0.7722, 0.2332, 0.211], ["O", "1a", 0.8126, 0.2851, 0.798], ["O", "1a", 0.9314, 0.5361, 0.4991]], "relaxed_in": "r²SCAN+U (U = 1.7 eV on Mn and 3 eV on W)", "starting_structure": "a calculated one from the Materials Project"}, "ground_state": {"method": "r²SCAN+U", "program": "dft", "energy_above_hull_meV_per_atom": 81, "band_gap_eV": 1.32, "band_gap_with_spin_orbit_eV": 1.3, "magnetic_order": "antiferromagnetic"}, "notes_on_the_results": {"notes": ["With 2% less and more volume (steps of 0.02 in ln V), and the shape and atoms relaxed, in the same magnetic order, the pressure changes by +2.95 and −2.63 GPa, which is a bulk modulus of 139 GPa. Each 1% of volume changes a by 0.39%, b by 0.40% and c by 0.23%, and the angles too.", "The r²SCAN+U gap changes by −86 meV when squeezed and by +81 meV when stretched, so dE/d ln V is 4.18 eV and dE/dP is −30.0 meV per GPa.", "The least direct gap changes by −76 meV when squeezed and by +70 meV when stretched, so its dE/d ln V is 3.64 eV and its dE/dP is −26.1 meV per GPa.", "The integral of the spin density's size, which is 0.44 μB per atom, changes by −0.45% when squeezed and by +0.46% when stretched, so d ln m/d ln V is 0.23.", "The remaining notes are on the crystal's structure and ground state.", "In rougher runs, whose k-points may differ, another magnetic order lies only 1.9 meV per Mn above the one that is given, and has a gap in r²SCAN+U that is about 0.6 eV narrower."]}, "run_times": {"this_property": ["r²SCAN+U relaxation in a fixed cell, 9 runs (38 atoms, 96 k-points, spin-polarised): from 3.4 min (3 steps) to 7.5 min (5 steps) on 16 vCPUs (AMD EPYC), summing to 53 min.", "r²SCAN+U single point with band energies, 3 runs (38 atoms, 96 k-points, bands at 34 k-points, spin-polarised): 1.8 to 2.2 min each on 16 vCPUs (AMD EPYC), summing to 6.1 min.", "Together these used 16 vCPU-hours."]}}